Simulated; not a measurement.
{"material": "NiAl(110) on HfN(110) (rock salt structure)", "family": "metal films on conducting carbides and nitrides", "design": {"metal": "NiAl(110)", "substrate": "HfN(110)"}, "interface": "NiAl(110) on HfN(110) (rock salt structure)", "metal_structure": "caesium chloride", "model": "A clean film on a clean face, at 0 K. It is strained to a common cell with at least six of its atoms to a layer, and never to a smaller one or a multiple of that, even where the two lattices match, so it usually meets the face at many different sites. The work of adhesion is the work to part them, or twice the metal's surface energy if that is less. The contact angle follows from it by the Young–Dupré equation.", "method": "r²SCAN+rVV10 with PAW at 450 eV, in the DFT code. The learned potential PET-MAD searched for the face's reconstruction and the film's placing, and DFT relaxed the lowest that it found, with the ceramic's lower half held and the film's outer layers rigid. There is no dipole correction. Each material's crystal and surface energy, and an insulator's band edges, were calculated once beforehand, and aren't among this design's timed runs.", "check_against_measurements": {"summary": "The work of adhesion was compared with published wetting, mostly read at second hand (Samsonov 1980, Xiao 1996, Nicholas 1998, Frage 2002, and others). Nearly all is of liquid drops, whose works were divided by 0.78, the median ratio of the liquids' measured tensions to the calculated surface energies. Only six pairs on these crystals were scored, too few for a verdict. Changes between Ag, Cu, Co and Ni on TiN were 0.89 J/m² off, against 1.68 for predicting none. The one change of substrate was 2.7 J/m² off, against a single doubtful angle for Co on ZrN, so the least change is supported only for a change of metal. On TiN and TiC, Ag, Cu, Co and Sn came out 0.5 to 1.2 J/m² too high. Pairs that reacted in the laboratory or were disputed were left out, though some are allowed here, such as Co on TiC. The angle was not scored, and the height is unchecked. Those six are all on the rock salt structure. Two that were found later, Cu on Mo₂C and Ag on Ti₂SnC, were missed by 0.1 and 0.2 J/m². The second was calculated to wet fully, so its value is just twice silver's surface energy. The other structures are unchecked, as are films of Sb, Bi and compounds.", "properties": {"work of adhesion": {"bar": "missed, with an error in a change of 1.30 J/m² where at most 0.45 was allowed, on 4 independent changes where 8 were needed", "least_change_taken_as_resolved": "1.5 J/m²"}}}, "warnings": ["The film is perfectly ordered, and none of its elements is let gather at a face. Its contact angle is only formal."], "caution": "Some of these results are doubtful; see the notes after them.", "work_of_adhesion_J_per_m2": 3.05, "work_to_part_J_per_m2": 3.05, "work_to_part_before_sides_relax_J_per_m2": 3.67, "work_to_part_by_PET_MAD_J_per_m2": 2.48, "given_back_as_sides_relax_J_per_m2": {"film": 0.56, "ceramic": 0.07}, "contact_angle_degrees": 58, "metal_surface_energy_J_per_m2": 2.0, "ceramic_surface_energy_mean_of_both_faces_J_per_m2": 3.13, "first_layer_above_highest_ceramic_atom_angstrom": 2.22, "first_layer_to_nearest_ceramic_atom": {"Al–N": {"least_angstrom": 2.06, "mean_angstrom": 2.83, "film_atoms": 4, "film_atoms_near_the_least": 2, "near_means_within_angstrom": 0.35}, "Al–Hf": {"least_angstrom": 2.75, "mean_angstrom": 2.88, "film_atoms": 4, "film_atoms_near_the_least": 4, "near_means_within_angstrom": 0.35}, "Ni–N": {"least_angstrom": 2.02, "mean_angstrom": 3.09, "film_atoms": 4, "film_atoms_near_the_least": 1, "near_means_within_angstrom": 0.35}, "Ni–Hf": {"least_angstrom": 2.53, "mean_angstrom": 3.0, "film_atoms": 4, "film_atoms_near_the_least": 2, "near_means_within_angstrom": 0.35}}, "in_the_top_angstrom_of_a_cell_of_the_bare_face": "1 Hf and 1 N", "area_angstrom2": 43.2, "film_principal_strains": [-0.0323, -0.0323], "angle_as_laid_between_film_shortest_in_plane_bond_and_face_shortest_repeat_degrees": 0.0, "k_mesh": [5, 3, 1], "crystals": ["NiAl is indexed in Pm-3m, with a = 2.857 Å, as DFT relaxed it. It started from the Crystallography Open Database's entry 9008802, which PET-MAD relaxed first."], "structure_relaxed_by_PET_MAD": {"cell_angstrom": [[3.193, 4.515, 0.0], [-6.385, 4.515, 0.0], [0.0, 0.0, 27.536]], "elements": ["N", "N", "N", "Hf", "Hf", "Hf", "N", "N", "N", "Hf", "Hf", "Hf", "N", "N", "N", "Hf", "Hf", "Hf", "N", "N", "N", "Hf", "Hf", "Hf", "N", "N", "N", "Hf", "Hf", "Hf", "N", "N", "N", "Hf", "Hf", "Hf", "Al", "Al", "Al", "Al", "Ni", "Ni", "Ni", "Ni", "Al", "Al", "Al", "Al", "Ni", "Ni", "Ni", "Ni", "Al", "Al", "Al", "Al", "Ni", "Ni", "Ni", "Ni", "Al", "Al", "Al", "Al", "Ni", "Ni", "Ni", "Ni"], "positions_angstrom": [[-3.194, 6.777, 5.567], [-0.002, 2.262, 5.567], [-3.194, 2.262, 5.567], [-3.194, 4.519, 5.5], [-0.002, 0.004, 5.5], [-0.002, 4.519, 5.5], [-1.598, 4.52, 7.036], [-4.79, 4.52, 7.036], [1.595, 4.52, 7.036], [-1.598, 6.777, 6.962], [1.594, 2.262, 6.962], [-1.598, 2.262, 6.962], [-3.193, 6.772, 8.647], [-0.0, 2.258, 8.647], [-3.193, 2.258, 8.647], [-3.193, 4.515, 8.647], [0.0, 0.0, 8.647], [-0.0, 4.515, 8.647], [-1.596, 4.518, 10.224], [-4.815, 4.52, 10.255], [1.622, 4.517, 10.256], [-1.601, 6.78, 10.256], [1.593, 2.261, 10.288], [-1.597, 2.257, 10.258], [-3.196, 6.783, 11.901], [-0.001, 2.25, 11.902], [-3.196, 2.259, 11.872], [-3.206, 4.531, 11.854], [-0.004, 0.001, 11.966], [0.005, 4.504, 11.854], [-1.597, 4.518, 13.302], [-4.734, 4.525, 13.365], [1.54, 4.507, 13.364], [-1.569, 6.699, 13.413], [1.591, 2.262, 13.534], [-1.632, 2.338, 13.413], [-0.721, 2.315, 15.997], [-4.085, 4.486, 15.301], [0.906, 4.555, 15.312], [-2.457, 6.731, 16.006], [-1.59, 4.521, 15.391], [1.606, 2.263, 16.083], [-3.189, 2.262, 15.774], [0.009, 0.011, 16.076], [-2.39, 3.439, 17.82], [0.791, 1.129, 18.015], [-0.798, 5.629, 17.839], [2.402, 3.419, 18.013], [0.014, 3.408, 18.013], [-3.205, 5.658, 18.027], [-1.633, 1.157, 17.944], [-4.748, 3.393, 17.944], [-0.799, 2.276, 20.016], [-3.992, 4.533, 20.016], [0.797, 4.533, 20.016], [-2.395, 6.791, 20.016], [-1.597, 4.533, 20.016], [1.595, 2.276, 20.016], [-3.194, 2.276, 20.016], [-0.001, 0.018, 20.016], [-2.395, 3.404, 22.036], [0.797, 1.147, 22.036], [-0.799, 5.662, 22.036], [2.394, 3.404, 22.036], [-0.001, 3.404, 22.036], [-3.194, 5.662, 22.036], [-1.597, 1.147, 22.036], [-4.79, 3.404, 22.036]]}, "structure_relaxed_by_DFT": {"cell_angstrom": [[3.193, 4.515, 0.0], [-6.385, 4.515, 0.0], [0.0, 0.0, 27.536]], "elements": ["N", "N", "N", "Hf", "Hf", "Hf", "N", "N", "N", "Hf", "Hf", "Hf", "N", "N", "N", "Hf", "Hf", "Hf", "N", "N", "N", "Hf", "Hf", "Hf", "N", "N", "N", "Hf", "Hf", "Hf", "N", "N", "N", "Hf", "Hf", "Hf", "Al", "Al", "Al", "Al", "Ni", "Ni", "Ni", "Ni", "Al", "Al", "Al", "Al", "Ni", "Ni", "Ni", "Ni", "Al", "Al", "Al", "Al", "Ni", "Ni", "Ni", "Ni", "Al", "Al", "Al", "Al", "Ni", "Ni", "Ni", "Ni"], "positions_angstrom": [[-3.194, 6.777, 5.567], [-0.002, 2.262, 5.567], [-3.194, 2.262, 5.567], [-3.194, 4.519, 5.5], [-0.002, 0.004, 5.5], [-0.002, 4.519, 5.5], [-1.598, 4.52, 7.036], [-4.79, 4.52, 7.036], [1.595, 4.52, 7.036], [-1.598, 6.777, 6.962], [1.594, 2.262, 6.962], [-1.598, 2.262, 6.962], [-3.193, 6.772, 8.647], [0.0, 2.258, 8.647], [-3.193, 2.258, 8.647], [-3.193, 4.515, 8.647], [0.0, 0.0, 8.647], [0.0, 4.515, 8.647], [-1.597, 4.515, 10.235], [-4.805, 4.518, 10.266], [1.612, 4.511, 10.266], [-1.593, 6.782, 10.276], [1.596, 2.258, 10.3], [-1.6, 2.248, 10.276], [-3.197, 6.784, 11.891], [0.002, 2.251, 11.89], [-3.193, 2.26, 11.856], [-3.195, 4.524, 11.865], [-0.001, 0.002, 11.959], [-0.0, 4.511, 11.863], [-1.597, 4.518, 13.298], [-4.744, 4.533, 13.352], [1.55, 4.503, 13.35], [-1.554, 6.706, 13.412], [1.595, 2.26, 13.512], [-1.638, 2.33, 13.411], [-0.727, 2.327, 16.009], [-4.103, 4.478, 15.309], [0.916, 4.563, 15.307], [-2.46, 6.718, 16.012], [-1.593, 4.522, 15.316], [1.601, 2.266, 16.043], [-3.191, 2.264, 15.748], [0.004, 0.01, 16.078], [-2.389, 3.447, 17.782], [0.796, 1.124, 17.994], [-0.799, 5.61, 17.79], [2.399, 3.416, 17.994], [0.015, 3.396, 18.046], [-3.206, 5.66, 18.05], [-1.635, 1.159, 17.947], [-4.746, 3.382, 17.945], [-0.798, 2.271, 20.004], [-3.99, 4.529, 20.004], [0.799, 4.529, 20.004], [-2.394, 6.786, 20.004], [-1.596, 4.529, 20.004], [1.597, 2.271, 20.004], [-3.192, 2.271, 20.004], [0.001, 0.014, 20.004], [-2.394, 3.4, 22.025], [0.799, 1.143, 22.025], [-0.798, 5.658, 22.025], [2.395, 3.4, 22.025], [0.001, 3.4, 22.025], [-3.192, 5.658, 22.025], [-1.596, 1.143, 22.025], [-4.788, 3.4, 22.025]]}, "notes_on_the_results": {"known_limit": "The work to part is the strained film's, while the metal's surface energy is the unstrained one. The contact angle, the cap on the work of adhesion and any interface energy therefore mix the two, and may be biased where the strain changes the film's area by over 5%, as it does in this cell. The size of that bias wasn't calculated. "}, "run_times": ["search of a film's placings with PET-MAD (68 atoms): 54 s on 16 vCPUs (AMD EPYC).", "r²SCAN+rVV10 relaxation of a slab, 5 runs (32 to 68 atoms): 49 to 180 s each on 16 vCPUs (AMD EPYC, Intel Xeon)."]}